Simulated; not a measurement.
{"material": "amorphous SiO₂/largely crystalline HfO₂ with an oxide layer of 75% Zr and 25% Ge", "family": "dipole layers between amorphous silica and largely crystalline hafnia", "design": {"dopant": "Zr", "codopant": "Ge", "share": 25}, "added_cations_1e14_per_cm2": {"Ge": 1.81, "Zr": 5.44}, "method": "Learned potentials made this structure. NEP89 quenched the two films, and PET-MAD relaxed them, and then, with every mass set to 25 u, melted the middle of the stack at 5000 K, held it at 3200 K for 4.5 ps, cooled it to 1400 K in 9 ps and then to 100 K, and relaxed it. r²SCAN at 500 eV (PAW, Γ point, dipole correction) then relaxed it for up to 12 steps, towards 0.12 eV/Å. Atoms tagged 0 stayed where the potentials put them, and those tagged 2 moved as one body. The undoped stacks' and crystalline oxides' values were calculated beforehand in the DFT code, with the same PAW files. A threshold shift is the vacuum step of a blank, which is the same stack with a layer of HfO₂, less this stack's.", "check_against_measurements": "This method missed its check: for six elements, differences between mean shifts were 0.32 V off, where 0.25 was allowed and predicting no change gives 0.44. That supports a large change's direction, and not its size. The other quantities are unchecked. No measured shift was compared for Ge. No measured shift was compared for Zr.", "limits": "There is no silicon channel, gate metal or fixed charge, and the layer was put at the interface by hand. The potentials have no explicit long-range electrostatics. PET-MAD's energies favour large dipoles more than r²SCAN's do, so it probably exaggerates differences between layers. The slab's free faces can set its gap. The melt's height is fixed by an assumed volume for each oxide, which the added thickness mostly repeats.", "note": "This is one small glass. Its step scatters from glass to glass by 0.6 to 1.2 V, depending on the layer, so only the mean of many is a prediction. A state's shares are as the DFT code divides it among the atoms, and another division would give other shares.", "zero_of_the_shifts": "The blank only adds HfO₂ to HfO₂, which should shift nothing, yet its vacuum step lies 0.26 ± 0.05 V from that of the stack with no layer, for an unknown cause. So the zero of these shifts is unsure by about that much, and those from the blank were mostly more negative than the measured ones. This layer's mean shift is negative from the blank and positive from the stack with no layer, so the calculation doesn't show which way it moves a threshold.", "threshold_shift_of_all_cells_V": {"mean": -0.097, "standard_error": 0.07, "cells": 127, "mean_from_the_stack_with_no_layer": 0.168}, "r2SCAN": {"vacuum_step_hafnia_less_silica_eV": -1.974, "slab_gap_eV": 4.043, "highest_filled_state_shares": {"O": 0.96, "Si": 0.02, "Hf": 0.0, "Zr": 0.02, "Ge": 0.0}, "lowest_empty_state_shares": {"O": 0.38, "Si": 0.0, "Hf": 0.29, "Zr": 0.25, "Ge": 0.07}, "threshold_shift_V": 1.427, "largest_force_left_eV_per_angstrom": 0.355, "dopants": {"Ge": {"effective_coordination_number": 4.39, "oxygen_bond_angstrom": 1.8, "share_of_its_oxygens_on_Si": 0.11, "share_of_its_oxygens_on_Hf": 0.56}, "Zr": {"effective_coordination_number": 5.28, "oxygen_bond_angstrom": 2.088, "share_of_its_oxygens_on_Si": 0.39, "share_of_its_oxygens_on_Hf": 0.46}}, "Si_O_Si_bridges": 42, "oxygens_on_one_Si": 12, "O_O_bonds": 0}, "structure_from_the_learned_potentials": {"cell_angstrom": [10.5, 10.5, 29.0], "elements": "O O Si Si O O O O O Si O O O Si Si Si O O Si O Si O O Si O Si O Si O O O O O O O Si Si O Si O Si Si Si O O O Si Si O Si O O O O Si O O Si O O O O O O Si O O O O O Si O Hf O O O O Hf Hf Hf O O O O O Hf O Hf O Hf O O O O Hf Hf O O Hf O O O Hf Hf Hf O O O O Hf O O Hf O O Hf Hf O O O O O O O O Hf O Hf O O O O Hf O O O Hf Hf O Hf O O Hf O O O Zr Zr Zr Zr O O O Ge Ge O O O O Zr O O O O O O Zr O", "tags": "010111000101001111101011001110110110000000100001010000011011101101010011221212221111212121112222121211121222112221121122122111121112122122211212111111111111111111111111", "positions_angstrom": [[4.548, 9.423, 6.275], [9.857, 3.482, 9.336], [1.286, 8.733, 8.884], [0.286, 2.22, 9.81], [2.89, 4.058, 12.65], [3.989, 0.017, 10.286], [8.358, 1.677, 8.445], [8.595, 7.397, 7.738], [8.01, 4.345, 7.55], [4.139, 6.829, 10.213], [7.079, 8.586, 5.785], [9.922, 1.046, 10.489], [4.397, 6.359, 8.662], [4.321, 5.8, 7.165], [4.763, 9.532, 11.377], [2.01, 1.421, 14.608], [9.056, 8.938, 9.875], [8.728, 4.519, 12.222], [9.258, 5.964, 11.713], [0.946, 1.65, 8.427], [9.36, 7.481, 9.176], [2.76, 8.645, 8.196], [5.983, 1.465, 9.677], [2.609, 2.688, 11.872], [8.089, 6.135, 5.559], [7.242, 4.876, 6.206], [3.828, 5.275, 16.841], [4.353, 1.51, 9.728], [3.94, 9.203, 12.734], [6.336, 0.711, 5.303], [5.014, 8.151, 10.527], [2.563, 7.171, 10.587], [6.229, 2.314, 7.342], [6.194, 10.162, 11.87], [1.256, 8.406, 12.786], [0.662, 1.818, 6.816], [0.393, 9.435, 6.209], [3.767, 2.085, 8.277], [6.037, 2.273, 5.745], [2.039, 2.406, 6.24], [8.977, 3.139, 8.014], [6.831, 1.205, 8.343], [9.978, 9.954, 10.776], [0.237, 0.528, 5.91], [6.647, 10.227, 7.722], [4.456, 2.57, 5.604], [3.451, 2.866, 6.86], [8.161, 7.184, 14.262], [1.895, 8.942, 5.768], [1.642, 7.087, 11.959], [9.952, 2.892, 6.731], [6.951, 3.549, 5.233], [3.434, 4.455, 7.142], [9.718, 8.455, 5.616], [8.378, 7.651, 6.151], [3.907, 2.484, 10.93], [1.351, 2.781, 10.868], [3.227, 8.516, 6.622], [1.023, 9.539, 10.296], [1.677, 7.21, 15.642], [0.744, 3.656, 16.947], [3.613, 6.975, 6.295], [6.564, 7.117, 16.55], [4.542, 5.656, 11.29], [6.135, 9.835, 6.225], [8.824, 6.324, 10.181], [0.512, 7.299, 9.061], [10.109, 0.978, 17.542], [0.296, 9.447, 7.822], [5.799, 5.492, 6.599], [3.848, 5.343, 12.737], [2.338, 1.575, 13.022], [1.582, 0.15, 22.237], [5.417, 8.905, 21.758], [6.662, 2.146, 18.106], [0.214, 0.154, 23.71], [1.312, 7.131, 20.218], [9.419, 1.9, 23.337], [1.581, 7.151, 22.236], [9.419, 8.899, 23.34], [2.293, 10.394, 15.084], [7.904, 1.844, 13.626], [7.226, 0.342, 16.592], [4.351, 1.662, 17.549], [5.462, 7.154, 23.716], [7.829, 6.9, 18.25], [8.274, 0.15, 23.765], [5.147, 5.374, 19.647], [2.694, 1.9, 21.953], [0.256, 5.517, 19.571], [6.016, 3.323, 15.794], [4.018, 3.722, 19.237], [0.214, 7.153, 23.71], [8.274, 3.651, 23.764], [4.166, 8.899, 23.341], [6.83, 7.151, 22.242], [8.795, 5.194, 19.477], [0.167, 5.406, 21.753], [2.976, 0.106, 18.351], [7.942, 1.901, 21.954], [9.524, 10.359, 19.698], [8.916, 2.4, 19.232], [7.988, 3.84, 18.171], [1.582, 3.651, 22.236], [5.504, 8.926, 19.553], [8.273, 7.15, 23.767], [5.462, 0.152, 23.714], [7.943, 5.402, 21.953], [4.187, 0.2, 19.882], [5.255, 2.06, 19.61], [7.944, 8.9, 21.954], [5.462, 3.652, 23.716], [4.166, 5.4, 23.342], [8.874, 5.482, 17.092], [1.013, 3.685, 20.034], [4.167, 1.899, 23.343], [8.08, 0.522, 18.476], [6.629, 7.107, 20.032], [0.167, 8.905, 21.753], [5.416, 5.405, 21.759], [1.36, 5.893, 17.849], [0.214, 3.652, 23.708], [3.021, 3.651, 23.764], [7.147, 8.941, 18.234], [2.808, 2.523, 15.525], [0.3, 1.758, 19.565], [9.644, 7.589, 18.747], [6.831, 0.15, 22.242], [6.674, 0.256, 20.025], [10.141, 4.568, 14.607], [9.409, 7.329, 15.262], [3.022, 0.15, 23.765], [2.928, 7.204, 17.248], [0.167, 1.905, 21.751], [2.695, 8.901, 21.95], [1.534, 0.111, 20.07], [9.418, 5.4, 23.338], [6.83, 3.651, 22.242], [5.415, 1.906, 21.758], [0.073, 5.878, 16.012], [1.965, 1.852, 18.323], [3.021, 7.15, 23.763], [0.402, 8.862, 19.598], [2.694, 5.401, 21.952], [8.649, 2.966, 16.301], [4.83, 5.298, 13.99], [5.645, 5.363, 15.778], [7.626, 10.443, 13.157], [2.7, 8.627, 14.199], [5.968, 9.081, 16.168], [4.208, 7.099, 19.096], [5.282, 0.36, 15.195], [0.391, 6.09, 11.78], [10.266, 2.283, 16.359], [5.837, 1.616, 16.347], [9.29, 9.92, 12.258], [7.434, 5.674, 14.543], [1.904, 8.872, 18.116], [2.776, 6.54, 13.058], [8.418, 3.792, 14.05], [6.391, 5.172, 18.056], [8.592, 7.089, 12.7], [0.392, 1.704, 14.84], [4.593, 9.371, 17.756], [6.489, 3.666, 20.153], [7.278, 8.627, 14.395], [2.809, 3.427, 17.287], [4.168, 7.955, 15.649]]}, "structure_after_r2SCAN": {"cell_angstrom": [10.5, 10.5, 29.0], "elements": "O O Si Si O O O O O Si O O O Si Si Si O O Si O Si O O Si O Si O Si O O O O O O O Si Si O Si O Si Si Si O O O Si Si O Si O O O O Si O O Si O O O O O O Si O O O O O Si O Hf O O O O Hf Hf Hf O O O O O Hf O Hf O Hf O O O O Hf Hf O O Hf O O O Hf Hf Hf O O O O Hf O O Hf O O Hf Hf O O O O O O O O Hf O Hf O O O O Hf O O O Hf Hf O Hf O O Hf O O O Zr Zr Zr Zr O O O Ge Ge O O O O Zr O O O O O O Zr O", "tags": "010111000101001111101011001110110110000000100001010000011011101101010011221212221111212121112222121211121222112221121122122111121112122122211212111111111111111111111111", "positions_angstrom": [[4.548, 9.423, 6.275], [9.873, 3.437, 9.351], [1.286, 8.733, 8.884], [0.263, 2.144, 9.824], [2.846, 4.061, 12.546], [4.018, 0.014, 10.197], [8.358, 1.677, 8.445], [8.595, 7.397, 7.738], [8.01, 4.345, 7.55], [4.205, 6.839, 10.181], [7.079, 8.586, 5.785], [9.858, 0.969, 10.45], [4.397, 6.359, 8.662], [4.321, 5.8, 7.165], [4.85, 9.535, 11.232], [2.407, 1.449, 14.6], [9.048, 8.842, 9.915], [9.023, 4.344, 12.033], [9.456, 5.798, 11.497], [0.946, 1.65, 8.427], [9.373, 7.435, 9.148], [2.76, 8.645, 8.196], [6.004, 1.498, 9.675], [2.678, 2.636, 11.837], [8.089, 6.135, 5.559], [7.242, 4.876, 6.206], [4.247, 5.177, 16.699], [4.382, 1.521, 9.686], [4.02, 9.228, 12.588], [6.336, 0.711, 5.303], [5.125, 8.137, 10.44], [2.653, 7.244, 10.544], [6.229, 2.314, 7.342], [6.283, 10.168, 11.671], [1.341, 8.366, 12.769], [0.662, 1.818, 6.816], [0.393, 9.435, 6.209], [3.767, 2.085, 8.277], [6.037, 2.273, 5.745], [2.039, 2.406, 6.24], [8.977, 3.139, 8.014], [6.831, 1.205, 8.343], [9.962, 9.888, 10.792], [0.237, 0.528, 5.91], [6.647, 10.227, 7.722], [4.456, 2.57, 5.604], [3.451, 2.866, 6.86], [8.317, 7.043, 13.946], [1.895, 8.942, 5.768], [1.744, 7.077, 11.896], [9.952, 2.892, 6.731], [6.951, 3.549, 5.233], [3.434, 4.455, 7.142], [9.718, 8.455, 5.616], [8.378, 7.651, 6.151], [3.948, 2.517, 10.865], [1.342, 2.569, 10.947], [3.227, 8.516, 6.622], [1.019, 9.517, 10.304], [1.933, 7.192, 15.466], [0.696, 3.271, 17.163], [3.613, 6.975, 6.295], [6.804, 6.92, 16.235], [4.592, 5.632, 11.213], [6.135, 9.835, 6.225], [8.925, 6.142, 10.009], [0.512, 7.299, 9.061], [10.446, 0.616, 17.197], [0.296, 9.447, 7.822], [5.799, 5.492, 6.599], [3.89, 5.278, 12.635], [2.737, 1.519, 13.016], [1.955, -0.084, 21.792], [5.79, 8.671, 21.313], [7.076, 1.934, 17.682], [0.586, -0.08, 23.265], [1.635, 6.899, 19.763], [9.792, 1.666, 22.892], [1.954, 6.916, 21.791], [9.792, 8.665, 22.895], [2.78, 10.466, 15.239], [8.1, 1.82, 13.379], [7.637, 0.076, 16.193], [4.914, 1.167, 17.087], [5.835, 6.919, 23.271], [8.168, 6.69, 17.857], [8.646, -0.084, 23.32], [5.501, 5.121, 19.212], [3.066, 1.666, 21.508], [0.59, 5.286, 19.165], [6.408, 3.112, 15.378], [4.372, 3.449, 18.834], [0.587, 6.919, 23.266], [8.646, 3.417, 23.319], [4.539, 8.665, 22.896], [7.203, 6.917, 21.797], [9.144, 5.022, 19.099], [0.539, 5.172, 21.308], [3.315, -0.096, 17.75], [8.314, 1.667, 21.509], [9.818, 10.049, 19.342], [9.27, 2.124, 18.889], [8.375, 3.608, 17.839], [1.954, 3.417, 21.791], [5.764, 8.66, 19.16], [8.646, 6.916, 23.322], [5.835, -0.082, 23.27], [8.315, 5.168, 21.508], [4.508, -0.075, 19.375], [5.624, 1.748, 19.144], [8.317, 8.666, 21.509], [5.835, 3.418, 23.271], [4.538, 5.166, 22.897], [9.127, 5.257, 16.684], [1.529, 3.5, 19.608], [4.539, 1.665, 22.898], [8.442, 0.257, 18.116], [6.997, 6.859, 19.614], [0.54, 8.671, 21.308], [5.788, 5.171, 21.314], [1.785, 5.497, 17.437], [0.586, 3.418, 23.264], [3.394, 3.417, 23.319], [7.428, 8.733, 17.852], [3.006, 2.689, 15.472], [0.693, 1.575, 19.113], [10.071, 7.324, 18.155], [7.204, -0.084, 21.798], [7.001, 0.058, 19.615], [10.502, 4.477, 14.43], [9.547, 7.27, 14.971], [3.394, -0.084, 23.32], [3.377, 7.089, 16.902], [0.539, 1.671, 21.306], [3.068, 8.667, 21.505], [1.844, -0.099, 19.623], [9.791, 5.166, 22.893], [7.203, 3.417, 21.797], [5.788, 1.672, 21.313], [0.279, 5.904, 15.686], [2.424, 1.655, 17.936], [3.393, 6.916, 23.318], [0.745, 8.65, 19.148], [3.067, 5.167, 21.507], [8.922, 2.696, 15.941], [4.926, 5.108, 13.826], [5.948, 5.093, 15.49], [7.593, 10.438, 13.073], [2.864, 8.637, 14.066], [6.298, 8.858, 15.827], [4.535, 6.895, 18.87], [5.883, 0.206, 14.612], [0.567, 6.022, 11.629], [10.506, 2.01, 16.125], [6.319, 1.4, 15.925], [9.326, 9.835, 12.282], [7.651, 5.516, 14.233], [2.238, 8.668, 17.724], [2.89, 6.528, 12.984], [8.705, 3.66, 13.856], [6.768, 4.927, 17.661], [8.776, 6.951, 12.42], [0.764, 1.593, 14.636], [4.823, 8.922, 17.354], [6.85, 3.42, 19.711], [7.364, 8.394, 14.068], [2.852, 3.56, 17.268], [4.413, 7.838, 15.239]]}, "run_times": ["melt and quench of 2 cells with the learned potential PET-MAD, 64 runs (168 atoms): 2,061 to 4,903 s each on 4 vCPUs (AMD EPYC, Intel Xeon).", "r²SCAN relaxation, 128 runs (168 atoms): 101 to 600 s each on 16 vCPUs (AMD EPYC, Intel Xeon).", "HSE06 single point, 4 runs (168 atoms): 434 to 776 s each on 16 vCPUs (AMD EPYC, Intel Xeon)."]}